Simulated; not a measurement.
{"formula": "CuVO3", "space_group": "Im-3", "property": "surface energy and work function", "of": {"face": "(2 1 1)", "terminations": ["O, with O at 0.27 Å and Cu2V2O2 at 0.51 Å beneath it as cut", "O, with O at 0.27 Å and O at 0.42 Å beneath it as cut"]}, "method": {"name": "r²SCAN on a slab", "program": "dft", "known_error": "In our r²SCAN tests on four faces of Fe and Ni, work functions were 0.25 to 1.0 eV too low, and Fe's mean surface energy matched measurement; other magnets' are untested."}, "notes": ["The slab was started in the crystal's magnetic order, and no other was tried at the face.", "The surface stress is rough: in our test on one face of a metal, it went from 0.8 to 1.9 N/m with the mesh and the thickness.", "The moments are sizes, for each element's outermost atoms, however deep those lie. Each is within a sphere whose radius is about 0.4 of its atom's shortest bond, so a change in that bond at the face changes the value by that alone.", "The cut breaks 12.5 Cu–O (1.95 to 2.56 Å) and 12.5 V–O (1.90 Å) bonds per nm², besides 7.8 Cu–O (2.69 Å) contacts, for the two new faces together.", "The slab's two sides differ, so its energy and stress are their means, and any pair of numbers is in the order of the terminations.", "The slab is bare and stoichiometric. A learned potential (PET-OMat) chose its cut and starting positions, from which r²SCAN relaxed it, with its middle held. A reconstruction may have been missed, and no other thickness was tried.", "The remaining notes are on the crystal's structure and ground state.", "A real form can lie above another if it is made at high pressure or temperature. DFT can also misrank two forms, as r²SCAN puts rutile above anatase, and hcp Co above bcc.", "r²SCAN binds monovalent Cu in oxides too weakly against divalent Cu and the metal, by about 0.1 eV for each Cu atom in our test against measurement. So it makes Cu₂O unstable against CuO and Cu, though the real one is stable.", "Without a U, r²SCAN can turn an insulating oxide or halide with moments into a metal.", "r²SCAN can give a metal moments that are too large, or that the real one lacks, and can choose the wrong order."], "caution": "Some of these results are doubtful; see the notes after them.", "values": {"mean_surface_energy_J_per_m2": 0.67, "work_function_eV": [5.18, 5.82], "mean_tensile_surface_stress_averaged_over_directions_N_per_m": 0.5, "outer_atoms_move_out_from_slab_middle_A": [{"O": 0.19}, {"O": 0.31}], "moment_within_spheres_of_topmost_atoms_μB": [{"V": 0.04, "Cu": 0.18}, {"V": 0.02, "Cu": 0.17}], "their_moment_within_spheres_in_the_crystal_μB": [{"V": 0.54, "Cu": 0.47}, {"V": 0.54, "Cu": {"least": 0.13, "greatest": 0.47}}]}, "structure": {"cell": {"a": 7.217}, "sites": [["Cu", "2a", 0, 0, 0], ["Cu", "6b", 0, 0.5, 0.5], ["V", "8c", 0.25, 0.25, 0.25], ["O", "24g", 0, 0.1847, 0.3023]], "relaxed_in": "r²SCAN", "starting_structure": "a calculated one from the Materials Project", "slab": {"atoms": 80, "thickness_A": 11.8, "surface_cell": {"a": 6.25, "b": 10.21, "gamma": 90.0}}}, "ground_state": {"method": "r²SCAN", "program": "dft", "energy_above_hull_meV_per_atom": 76, "magnetic_order": "ferrimagnetic"}, "notes_on_the_results": {"notes": ["Relaxing forms new V–O bonds of 1.67 Å in place of severed ones.", "It moves O atoms by up to 2.4 Å, so the values are of a face that has rearranged, and may no longer end as it was cut.", "Relaxed in a learned potential, the crystal itself gains a little by distorting, which may have lowered this surface energy by up to 0.04 J/m².", "Another cut of this face, which the learned potential puts about as low or lower, wasn't calculated to the end or failed a check.", "The remaining notes are on the crystal's structure and ground state.", "The crystal lies 76 meV per atom above another structure of this formula, one from the Materials Project in space group R-3."]}, "run_times": {"this_property": ["The learned potential PET-OMat, first guess at the structure, which DFT may not use (20 atoms): 9 s on 4 vCPUs (Intel Xeon).", "The learned potential PET-OMat, screening and relaxations of candidate slabs, 4 runs: from 87 s (at most 96 atoms, 1 face) to 5.3 min (at most 140 atoms, 5 faces) on 16 vCPUs, summing to 13 min.", "r²SCAN relaxation in a fixed cell, 5 runs (spin-polarised, cell with vacuum): from 9.9 min (60 atoms, 36 k-points, 10 steps) to 17 min (60 atoms, 36 k-points, 12 steps) on 16 vCPUs, summing to 72 min.", "r²SCAN single point, 3 runs (spin-polarised, cell with vacuum): from 6.4 min (80 atoms, 54 k-points) to 8.8 min (100 atoms, 36 k-points) on 32 vCPUs (AMD EPYC), summing to 22 min.", "r²SCAN single point, 5 runs (spin-polarised): from 2.1 min (20 atoms, 1,053 k-points) to 9.2 min (60 atoms, 81 k-points, cell with vacuum) on 16 vCPUs (AMD EPYC), summing to 29 min.", "Together these used 42 vCPU-hours.", "These runs were for 5 cuts of its faces together."]}}